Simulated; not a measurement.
{"formula": "Y2Pd3Pt3", "space_group": "Pmmm", "property": "plasma frequency and Fermi velocity", "method": {"name": "r²SCAN", "program": "The DFT code and BoltzTraP2 26.3.1", "known_error": "In our tests on 28 metals, its plasma frequencies missed the measured ones by 13% in the median and were mostly too high, most of all in the magnets Fe and FeSn, at 1.7 and 2.6 times the measured."}, "notes": ["BoltzTraP2 interpolated the bands from 4496 irreducible k-points. The sums over the Fermi surface are at 300 K, without spin–orbit coupling. The plasma frequency is Drude's, unscreened. All electrons are taken to have one mean free path λ, which isn't calculated. Correlations that make electrons heavier are left out."], "structure": {"cell": {"a": 4.085, "b": 4.133, "c": 8.144}, "sites": [["Y", "2q", 0, 0, 0.2503], ["Pd", "1b", 0.5, 0, 0], ["Pd", "1d", 0.5, 0, 0.5], ["Pd", "1e", 0, 0.5, 0], ["Pt", "1g", 0, 0.5, 0.5], ["Pt", "2t", 0.5, 0.5, 0.2499]], "relaxed_in": "r²SCAN", "starting_structure": "a calculated one from the Alexandria database"}, "values": {"plasma_frequency_eV": 4.76, "rms_fermi_velocity_1e5_m_per_s": 5.19, "resistivity_times_mean_free_path_1e-16_ohm_m2": 12.9, "lowest_plasma_frequency_eV": 4.42, "highest_plasma_frequency_eV": 4.99, "resistivity_times_mean_free_path_along_best_axis_1e-16_ohm_m2": 11.2, "resistivity_times_mean_free_path_along_worst_axis_1e-16_ohm_m2": 15.1}, "ground_state": {"method": "r²SCAN", "program": "dft", "energy_above_hull_meV_per_atom": 1, "magnetic_order": "none"}, "notes_on_the_results": {"notes": ["The plasma frequency is 4.99 eV along c, 4.85 along a and 4.42 along b, with a root mean square of 4.76. On their own k-mesh, these sums have 0.55 states per eV and atom at the Fermi level.", "The resistivity times λ is 11.2 × 10⁻¹⁶ Ω m² along c, 12.8 along a and 15.1 along b, with a harmonic mean of 12.9."]}, "run_times": {"this_property": ["r²SCAN single point with band energies (8 atoms, 320 k-points, bands at 107 k-points): 18 s on 4 vCPUs (AMD EPYC).", "r²SCAN single point with band energies, 12 runs (8 atoms, 320 k-points): from 7 s (bands at 258 k-points) to 30 s (bands at 1,124 k-points) on 16 vCPUs, summing to 3.4 min.", "BoltzTraP2, band interpolation and Boltzmann transport, 4 runs (8 atoms, 6 bands): from 8 s (107 irreducible k-points) to 23 s (1,716 irreducible k-points) on 4 vCPUs (AMD EPYC), summing to 57 s.", "BoltzTraP2, band interpolation and Boltzmann transport (8 atoms, 6 bands, 4,496 irreducible k-points): 90 s on 32 vCPUs (AMD EPYC).", "Together these used 1.8 vCPU-hours."]}}